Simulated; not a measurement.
{"formula": "Ag4AuZn5", "space_group": "P4/mmm", "property": "relaxed structure and formation energy", "method": {"name": "r²SCAN", "program": "dft", "known_error": "On alloys and other crystals with few anions or none in our tests, it missed measured formation enthalpies by 0.05 eV per atom and volumes by 1.5% on average. Its competing phases and elements may have used any of our builds. Put on one zero, their energies agreed within 0.13 meV per atom in nine of ten, but about one magnetic run in fifty ended in another state."}, "notes": ["A learned potential took the relaxation's first steps, and DFT finished it. No distortion of lower symmetry was looked for, except any that an order of spins or orbitals brings, so the crystal may be unstable against one.", "The values with spin–orbit coupling rest on a further run, with no atom moved. All the others leave it out.", "The hull is built from a list of measured and predicted phases of these elements, in the same method. Most of those were relaxed by a learned potential and then loosely by DFT, which in a few left the potential's cell as it was.", "In our tests the cohesive energies of 22 transition metals missed by 0.4 eV per atom on average, and a compound carries its elements' errors in proportion.", "The states at the Fermi level are averaged over about 0.1 eV.", "A label such as Ag1 counts that element's sites, in the structure's order.", "The formation energy is relative to fcc Ag, fcc Au and hcp Zn.", "Our list of phases has no other structure of this formula, so none was compared."], "structure": {"cell": {"a": 3.172, "c": 15.42}, "sites": [["Ag", "2g", 0, 0, 0.2008], ["Ag", "2g", 0, 0, 0.4001], ["Au", "1a", 0, 0, 0], ["Zn", "1d", 0.5, 0.5, 0.5], ["Zn", "2h", 0.5, 0.5, 0.0987], ["Zn", "2h", 0.5, 0.5, 0.3006]], "relaxed_in": "r²SCAN", "before_relaxation": {"source": "a calculated one from the Alexandria database", "space_group": "P4/mmm", "cell": {"a": 3.233, "c": 15.457}, "sites": [["Ag", "2g", 0, 0, 0.2007], ["Ag", "2g", 0, 0, 0.4001], ["Au", "1a", 0, 0, 0], ["Zn", "1d", 0.5, 0.5, 0.5], ["Zn", "2h", 0.5, 0.5, 0.0986], ["Zn", "2h", 0.5, 0.5, 0.3008]]}}, "values": {"formation_energy_eV_per_atom": -0.071, "energy_above_hull_meV_per_atom": 24, "cohesive_energy_eV_per_atom": 2.3, "band_gap_eV": 0.0, "states_at_fermi_level_per_eV_per_atom": 0.22, "unenhanced_sommerfeld_coefficient_mJ_per_K2_per_mol_of_atoms": 0.53, "density_g_per_cm3": 10.23, "volume_Å3_per_atom": 15.51, "magnetic_order": "none", "formation_energy_with_spin_orbit_eV_per_atom": -0.074, "band_gap_with_spin_orbit_eV": 0.0, "states_at_fermi_level_with_spin_orbit_per_eV_per_atom": 0.22, "dimensions_of_bonding": 3, "is_polar": false, "nearest_neighbours_Å": {"Au–Zn": 2.71, "Ag–Zn": 2.72}, "neighbours": {"Ag1": "8 Zn (4 at 2.72 and 4 at 2.74 Å), 5 Ag (1 at 3.07 and 4 at 3.17 Å) and 1 Au at 3.10 Å", "Ag2": "8 Zn at 2.72 Å and 6 Ag (1 at 3.07, 1 at 3.08 and 4 at 3.17 Å)", "Au": "8 Zn at 2.71 Å, 2 Ag at 3.10 Å and 4 Au at 3.17 Å", "Zn1": "8 Ag at 2.72 Å and 6 Zn (2 at 3.07 and 4 at 3.17 Å)", "Zn2": "4 Au at 2.71 Å, 4 Ag at 2.74 Å and 6 Zn (1 at 3.04, 1 at 3.11 and 4 at 3.17 Å)", "Zn3": "8 Ag at 2.72 Å and 6 Zn (1 at 3.07, 1 at 3.11 and 4 at 3.17 Å)"}, "lowest_mixture_of_other_formulas": [{"formula": "Ag2Zn", "space_group": "P-62m", "share_of_atoms": 0.6, "formation_energy_eV_per_atom": -0.038, "structure_is_from": "Alexandria"}, {"formula": "AuZn3", "space_group": "Pm-3n", "share_of_atoms": 0.4, "formation_energy_eV_per_atom": -0.18, "structure_is_from": "the Materials Project"}], "energy_above_that_mixture_meV_per_atom": 24}, "notes_on_the_results": {"notes": ["The relaxed crystal is itself among the listed phases, one from Alexandria.", "No lower state came from starting with parallel spins."]}, "run_times": {"relaxation_and_ground_state": ["The learned potential PET-MAD, first guess at the structure, which DFT may not use (10 atoms): 16 s on 4 vCPUs (AMD EPYC).", "r²SCAN single point, 5 runs (10 atoms): from 8 s (50 k-points, spin-polarised) to 16 s (576 k-points) on 4 vCPUs (AMD EPYC), summing to 57 s.", "r²SCAN relaxation (10 atoms, 256 k-points, 7 steps): 25 s on 4 vCPUs (AMD EPYC).", "r²SCAN single point with band energies (10 atoms, 288 k-points, bands at 162 k-points): 9 s on 16 vCPUs (AMD EPYC).", "r²SCAN single point with density of states (10 atoms, 162 k-points, 1,296-point k-mesh for the density of states): 20 s on 4 vCPUs (AMD EPYC).", "r²SCAN+SOC single point with density of states (10 atoms, 162 k-points, 1,296-point k-mesh for the density of states): 26 s on 16 vCPUs (AMD EPYC).", "Together these used 17 vCPU-minutes."]}}